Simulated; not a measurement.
{"formula": "Bi3(TeO6)(BO3)", "space_group": "P6_3", "property": "an insulator's gap by self-consistent GW, the same whatever the starting functional", "method": {"name": "QSGW, starting from the crystal as relaxed in r²SCAN", "program": "VASP 6.6.1; our DFT code", "as_run": ["QSGW, by VASP on top of our DFT code's G₀W₀, on the structure that r²SCAN relaxed in our DFT code, without spin–orbit coupling or phonons. Starting from HSE06, the levels and orbitals are iterated in both G and the screening."], "by_quantity": ["band gap, least direct gap: QSGW"], "in_general": "Quasiparticle self-consistent GW iterates the levels and orbitals until they reproduce themselves, so it doesn't depend on the starting functional. Its screening lacks the attraction between electrons and holes and is too weak, so its gaps were 0.55 eV wider than measured ones on average over 154 crystals (Großmann and colleagues, 2025). Spin–orbit coupling and phonons, which both narrow gaps, are left out. Our DFT code calculates the first step and VASP the further cycles. Our own scripts extrapolate the first step in plane waves and k-points, add the cycles' change, corrected for their coarse mesh, and interpolate onto denser bands."}, "notes": ["QSGW, by VASP on top of our DFT code's G₀W₀, on the structure that r²SCAN relaxed in our DFT code, without spin–orbit coupling or phonons. Starting from HSE06, the levels and orbitals are iterated in both G and the screening."], "structure": {"cell": {"a": 8.798, "c": 5.87}, "sites": [["Bi", "6c", 0.0491, 0.3466, 0], ["B", "2a", 0, 0, 0.1851], ["Te", "2b", "1/3", "2/3", 0.5275], ["O", "6c", 0.079, 0.1799, 0.6798], ["O", "6c", 0.1249, 0.5842, 0.7161], ["O", "6c", 0.2141, 0.7538, 0.3395]], "relaxed_in": "r²SCAN", "starting_structure": "a measured one from the Crystallography Open Database"}, "values": {"band_gap_by_QSGW_in_eV": 5.53, "least_direct_gap_by_QSGW_in_eV": 5.64}, "notes_on_the_results": {"notes": ["Band gap by QSGW: 5.53 eV, indirect, from a point near k = (0, 0, 0.16) to Γ. At their nearest, the two edges' k-points lie 0.17 Å⁻¹ apart. The least direct gap is 5.64 eV, at a point near k = (0, 0, 0.1). Here k is in the reciprocal axes of the conventional cell.", "Between the two edge states HSE06 gives a gap of 4.03 eV, one step of GW from it gives 4.82 and QSGW gives 5.53.", "Spin–orbit coupling narrows r²SCAN's gap by 0.45 eV, which isn't included."], "on_the_method": {"caveats": ["The numerical error is about ±0.14 eV, its largest part from the first step's extrapolations."], "uncertainty_of_the_calculation": {"band gap": "0.14 eV"}}}, "run_times": {"this_calculation": ["Our DFT code, G₀W₀@HSE06 quasiparticle energies with their ground state, 2 runs (28 atoms, 1,012 bands, 100 eV screening cutoff): 32 s (2×2×2 k-mesh) and 92 s (16 k-points) on 16 vCPUs.", "Our DFT code, G₀W₀@r²SCAN quasiparticle energies with their ground state, 2 runs (28 atoms, 2 k-points): 50 s (1,012 bands, 100 eV screening cutoff) and 55 s (1,103 bands, 105 eV screening cutoff) on 4 vCPUs (Intel Xeon).", "Our DFT code, G₀W₀@r²SCAN quasiparticle energies with their ground state (28 atoms, 2 k-points, 2,036 bands, 165 eV screening cutoff): 67 s on 16 vCPUs (AMD EPYC).", "Our DFT code, G₀W₀@r²SCAN quasiparticle energies with their ground state (28 atoms, 2 k-points, 3,888 bands, 260 eV screening cutoff): 81 s on 60 vCPUs (AMD EPYC).", "Our DFT code, r²SCAN single point with band energies, 3 runs (28 atoms, 36 k-points): from 14 s (bands at 2 k-points) to 37 s (bands at 4 k-points) on 4 vCPUs, summing to 81 s.", "Our DFT code, r²SCAN+SOC single point with band energies (28 atoms, 36 k-points, with a search for the band edges over many further k-points): 43 s on 16 vCPUs (Intel Xeon)."]}}